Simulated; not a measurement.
{"film": "amorphous In–Ga–Zn oxide (In:Ga:Zn = 5:1:6)", "defect": "one added H", "method": "Plane-wave PAW DFT in VASP 6.6.1, with the potentials In_d, Ga_d_GW, Zn, O and H, at 450 eV, in a periodic amorphous cell of about 72 metal atoms, made self-consistent at the one k-point (¼, ¼, ¼). Each run begins with a rough one in PBEsol, which in a charged cell gives a BRMIX warning, as it starts from neutral atoms. Every run is a single point at a structure that r²SCAN relaxed in our DFT code, in a cell that a learned potential had quenched. A defect's structure is a minimum from a search about one site. It needn't be the lowest there, nor its charge the stable one. The cell has one defect for about 100 O, and a uniform background cancels any charge. Its O are matched to the perfect film's by the least movement, which also names any vacant site, and a distance from the defect is from the nearest of that site and its H. The O K edge is the absorption of X-rays by one O's 1s electron, in the dipole approximation, as the mean of three polarisations. The cell is made self-consistent, without spin, with a whole 1s electron or half of one taken from that O and from the cell, in the meta-GGA r²SCAN or LAK. With that density held, the empty levels are found at four special k-points. A line's energy is its level, plus the cost in total energy of the whole hole in the same functional, plus one constant for each method, which puts crystalline ZnO's highest peak at 537.6 eV, the median of seven published spectra, which span 1.1 eV. Lines are Gaussians, 1 eV wide at half height, and there are no vibrations or excitations of a second electron. Everything is for 528 to 548 eV. The edge is where the cross-section first reaches 0.25 Mb, the mean energy is weighted by it, and a peak is a maximum that stands out by 3% of the highest. An initial-state shift is the depth of r²SCAN's 1s level with no hole, less the mean in the perfect cell. For that, the levels of the half of the atoms that lie furthest from the defect are aligned with the perfect cell's. The O is the hydroxyl's, or at a vacancy the one within 4 Å whose level the vacancy changes most, up or down. It's compared with the O at the same site of the perfect film. A film's spectrum would be the mean over all its O. The initial-state shifts aren't corrected for the charged defect's periodic images or background. In, Ga and Zn count as bonded to O within 2.65, 2.35 and 2.5 Å, and to H within 2.45, 2.2 and 2.25, and H to O within 1.3.", "film's_making": "The film is modelled by 7 cubic, periodic and stoichiometric cells of 162 atoms, with no surface and no hydrogen of their own. A learned potential cooled each from a melt, at 10 K/ps from 1,900 to 700 K, at no pressure. 1 more of this film's cells was dropped for beginning to crystallise. r²SCAN relaxed the cells to zero pressure, though a cube keeps a shear stress of about 1 GPa, and aged them: it put a vacancy (neutral, and +2) or a proton at each O, or a hydride beside each metal atom, relaxed, undid that and relaxed again, and kept any form that was over 0.04 eV lower with no O–O or metal–metal bond. A wider search can still find lower ones. A sputtered or ALD film isn't made so, and its structure may differ.", "known_errors": "At three sites in r²SCAN with a whole hole, a 3×3×3 mesh in place of the four k-points changed the cross-section by 1% on average, and moved the edge and peaks by at most 0.1 eV, though a faint peak can come or go. No larger cell was tried, and no second code has repeated a spectrum.", "lab_check": "Six measured peaks of crystalline β-Ga₂O₃, In₂O₃ and Mg(OH)₂ were compared with our nearest ones. On the scale that we had fixed beforehand, from the highest peaks of ZnO and MgO, r²SCAN's with a whole hole were 1.0 eV off on average, or 30% of the peaks' spacing, which misses our bar of 15%. That matched different peaks of MgO, so after seeing the spectra we set the scale here on ZnO alone. On it the miss is 0.5 eV (15%) with a whole hole in either functional, which is no fresh test. Half a hole does as well on the oxides, but gives no separate first peak in the hydroxide. The heights weren't checked, and we found no measured spectrum of a film like these or of a defect.", "series": "O K edges: added H atoms in amorphous In–Ga–Zn oxide (In:Ga:Zn = 5:1:6)", "cell": {"name": "cell 5, site 156", "atoms_with_no_defect": "In30 Ga6 Zn36 O90", "side_Å": 12.78, "film's_density_g/cm³": 6.14}, "charge": "+1", "hydrogen_is": "a hydroxyl", "atoms_within_4_Å_of_the_defect_or_described_below,_by_their_numbers_in_this_cell,_xyz_in_Å": "H 162: 0.00 0.00 0.00; O 156: -0.97 0.07 -0.10; O 146: 1.85 -0.82 -0.60; O 113: 1.08 1.95 -1.00; Zn 71: -1.00 1.71 -1.46; Zn 61: -1.48 -1.81 -0.80; Zn 45: -1.82 0.21 1.72; Zn 43: 1.32 -2.16 0.77; Zn 50: 2.64 0.91 -0.19; O 103: 0.75 -1.47 2.45; O 131: -0.11 -3.03 -0.23; In 18: 0.94 -0.56 -2.86; O 93: -0.94 -1.54 -2.66; O 151: -1.08 1.30 3.08; O 108: -0.52 1.06 -3.36; O 75: -1.46 3.30 -0.29; O 118: -2.32 -1.49 2.55; In 29: 0.60 3.76 -0.01; O 126: -3.06 1.53 -1.76; O 157: 3.52 0.62 1.55; O 100: -3.75 0.24 1.13; O 94: -3.32 -2.09 -0.25; In 4: 2.33 -0.41 3.18; Zn 59: -3.89 -0.01 -0.79", "about_this_form": ["The film doesn't go back once this defect is undone, so its changes include a lasting rearrangement."], "O": "atom 156", "is": "a hydroxyl's O", "neighbours_(and_how_many_O_each_metal_has)": "Zn at 2.01 Å (4 O), Zn at 2.08 Å (4 O), Zn at 2.14 Å (5 O); H at 0.974 Å", "from_the_defect_Å": 0.97, "in_the_perfect_film": "Zn at 1.95 Å (4 O), Zn at 2.01 Å (5 O), Zn at 2.04 Å (4 O), Zn at 2.07 Å (4 O)", "moved_from_there_Å": 0.17, "initial-state_shift_in_r²SCAN_eV": 1.05, "of_which_the_change_from_the_perfect_film_eV": 1.18, "absorption_in_the_perfect_film": {"cross-section_in_Mb_at_every_0.5_eV_from_528_eV": {"r²SCAN, whole hole": "0.00 0.00 0.00 0.00 0.00 0.02 0.05 0.12 0.22 0.35 0.50 0.67 0.89 1.06 1.17 1.15 1.01 0.93 0.96 0.90 0.84 0.81 0.74 0.62 0.48 0.37 0.33 0.32 0.31 0.32 0.31 0.29 0.27 0.25 0.27 0.29 0.30 0.31 0.29 0.27 0.30", "r²SCAN, half a hole": "0.00 0.00 0.00 0.01 0.02 0.06 0.11 0.17 0.25 0.33 0.44 0.62 0.78 0.93 1.09 1.17 1.11 1.15 1.20 1.14 1.13 1.14 1.08 0.90 0.65 0.51 0.47 0.43 0.43 0.42 0.38 0.34 0.31 0.32 0.33 0.34 0.35 0.32 0.30 0.31 0.34", "LAK, whole hole": "0.00 0.00 0.00 0.00 0.01 0.02 0.06 0.14 0.24 0.38 0.52 0.69 0.89 1.03 1.13 1.10 0.98 0.91 0.93 0.86 0.80 0.78 0.72 0.61 0.45 0.35 0.31 0.30 0.29 0.30 0.30 0.29 0.27 0.25 0.27 0.29 0.30 0.29 0.27 0.27 0.30"}, "peaks_in_eV_(and_Mb)": {"r²SCAN, whole hole": "535.2 (1.19), 546.4 (0.31)", "r²SCAN, half a hole": "535.5 (1.17), 536.9 (1.20), 545.9 (0.35)", "LAK, whole hole": "535.1 (1.14)"}, "edge_eV": {"r²SCAN, whole hole": 532.13, "r²SCAN, half a hole": 532.01, "LAK, whole hole": 532.03}, "mean_energy_eV": {"r²SCAN, whole hole": 538.13, "r²SCAN, half a hole": 538.41, "LAK, whole hole": 538.07}}, "absorption_with_the_defect": {"cross-section_in_Mb_at_every_0.5_eV_from_528_eV": {"r²SCAN, whole hole": "0.00 0.00 0.00 0.00 0.00 0.00 0.00 0.00 0.01 0.02 0.07 0.15 0.27 0.43 0.62 0.83 1.17 1.55 1.71 1.59 1.34 1.16 1.11 0.94 0.68 0.55 0.54 0.49 0.41 0.37 0.34 0.32 0.30 0.29 0.26 0.27 0.26 0.24 0.26 0.30 0.35", "r²SCAN, half a hole": "0.00 0.00 0.00 0.00 0.00 0.00 0.00 0.00 0.01 0.04 0.08 0.14 0.20 0.27 0.38 0.52 0.70 0.95 1.21 1.39 1.39 1.50 1.69 1.55 1.17 0.97 0.85 0.74 0.65 0.57 0.51 0.46 0.42 0.37 0.34 0.32 0.29 0.29 0.33 0.36 0.38", "LAK, whole hole": "0.00 0.00 0.00 0.00 0.00 0.00 0.00 0.00 0.01 0.03 0.07 0.17 0.30 0.46 0.64 0.83 1.17 1.52 1.66 1.56 1.35 1.14 1.06 0.92 0.67 0.52 0.51 0.48 0.41 0.35 0.32 0.30 0.29 0.29 0.27 0.27 0.27 0.25 0.25 0.29 0.34"}, "peaks_in_eV_(and_Mb)": {"r²SCAN, whole hole": "537.0 (1.71)", "r²SCAN, half a hole": "539.1 (1.69)", "LAK, whole hole": "537.0 (1.66)"}, "edge_eV": {"r²SCAN, whole hole": 533.92, "r²SCAN, half a hole": 534.36, "LAK, whole hole": 533.83}, "mean_energy_eV": {"r²SCAN, whole hole": 539.04, "r²SCAN, half a hole": 539.8, "LAK, whole hole": 539.0}}, "change_from_the_perfect_film_eV": {"edge": {"r²SCAN, whole hole": 1.79, "r²SCAN, half a hole": 2.35, "LAK, whole hole": 1.8}, "mean energy": {"r²SCAN, whole hole": 0.91, "r²SCAN, half a hole": 1.4, "LAK, whole hole": 0.92}}, "run_times": ["r²SCAN ground state, with core levels and field gradients, in VASP, 2 runs (162 to 163 atoms): 504 to 580 s each on 16 vCPUs (AMD EPYC, Intel Xeon).", "r²SCAN single point with a core hole, and its absorption at that density, in VASP, 2 runs (162 to 163 atoms): 1,403 to 2,229 s each on 16 vCPUs (AMD EPYC, Intel Xeon).", "r²SCAN single point with half a core hole, and its absorption at that density, in VASP, 2 runs (162 to 163 atoms): 1,832 to 2,443 s each on 16 vCPUs (AMD EPYC).", "LAK single point with a core hole, and its absorption at that density, in VASP, 2 runs (162 to 163 atoms): 2,055 to 3,410 s each on 16 vCPUs (AMD EPYC, Intel Xeon).", "LAK ground state, with core levels and field gradients, in VASP, 2 runs (162 to 163 atoms): 710 to 728 s each on 16 vCPUs (AMD EPYC)."]}